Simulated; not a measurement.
{"formula": "LiAcNp2N4", "space_group": "Cmcm", "property": "orbital make-up of the electronic states", "method": {"name": "r²SCAN, with Löwdin's projections of the states", "program": "our DFT code", "known_error": "In our tests on 61 crystals, our DFT code and VASP agreed within 0.05 eV on a centre and 1 point on a share nine times in ten, but another choice of orbitals often changes a share by 10 to 60% of itself, and typically moves a centre by 0.1 eV, or by 0.3 for an early metal's d and 0.7 for a metal's p."}, "notes": ["Our DFT code projects the states on free atoms' orbitals, made orthogonal by Löwdin's method, and our own script averages over energy, so counts and shares are approximate.", "A shell's centre is the mean energy of the middle 80% of its filled states, over all its element's atoms, and its marks are the means around their 10% and 90% points. Its count includes its share of the bonds, so a formally empty shell has one too.", "What a shell has below the lowest energy that is counted, as in the 2s bands of N, O and F, is left out, so its count can be short.", "Energies are from the Fermi level, and states are counted down to −12 eV. A shell may have gaps between its marks, so its centre is a mean and needn't be a level. Weight in a distant band can pull a mark far out, and the centre too.", "In reality the 5f states of Np are much changed by spin–orbit coupling and by correlation, which are left out, so their figures are only a rough guide.", "Densities of states are of both spins, and are converged to about 5%, except beside narrow peaks and in dips. Those at the Fermi level are averaged over about 0.1 eV, so beside a steep edge they take in its tail.", "The rest of the states lies in shells that aren't named, such as most elements' outer s, or in no orbital, as between the atoms. Most metals' empty p shells aren't projected on, so their neighbours' counts and shares take in part of that weight.", "The d shells of Ac and Np are wide enough to take in part of the neighbours' states, so their weight in the filled states and at the Fermi level can be too high.", "The f shell of Ac is empty in the free atom, so its count is mixed in from other states, and its weight in the filled states and at the Fermi level depends much on the projection.", "The remaining notes are on the crystal's structure and ground state.", "A partly filled 5f shell has several states in r²SCAN, and a calculation can end in one that is up to 0.1 eV per atom above the lowest, with another gap and another ranking of the magnetic orders. In our tests, r²SCAN's volumes for metals with moments on uranium, plutonium or americium ran from 6% too small to 15% too large.", "The ground state's moments on neptunium are the spins alone, without the orbital moments that spin–orbit coupling brings. The real moments on neptunium, and their order, may be quite different, and in many such metals they vanish.", "DFT can miss strong correlation in the 5f bands of neptunium, so the real states at the Fermi level may be quite different.", "r²SCAN can give a metal moments that are too large, or that the real one lacks, and can choose the wrong order."], "caution": "The crystal's structure or ground state is in some doubt; see the notes after the results.", "structure": {"cell": {"a": 3.578, "b": 11.611, "c": 11.487}, "sites": [["Li", "4c", 0, 0.1673, 0.25], ["Ac", "4c", 0, 0.8957, 0.25], ["Np", "8f", 0, 0.3683, 0.5583], ["N", "4a", 0, 0, 0], ["N", "4c", 0, 0.5674, 0.25], ["N", "8f", 0, 0.2635, 0.1079]], "relaxed_in": "r²SCAN", "starting_structure": "a calculated one from the Alexandria database"}, "values": {"filled_shells": {"Ac 6d": {"electrons_per_atom": 1.3, "centre_eV": -3.06, "lower_mark_eV": -4.3, "upper_mark_eV": -1.2}, "Ac 5f": {"electrons_per_atom": 0.3, "centre_eV": -2.88, "lower_mark_eV": -4.3, "upper_mark_eV": -1.3}, "Np 6d": {"electrons_per_atom": 1.7, "centre_eV": -3.42, "lower_mark_eV": -4.5, "upper_mark_eV": -1.7}, "Np 5f": {"electrons_per_atom": 3.8, "centre_eV": -1.19, "lower_mark_eV": -3.0, "upper_mark_eV": -0.4}, "N 2p": {"electrons_per_atom": 3.9, "centre_eV": -3.01, "lower_mark_eV": -4.3, "upper_mark_eV": -1.8}}, "states_at_the_fermi_level_per_eV_per_atom": 0.099, "mean_states_per_eV_per_atom_in_ranges_from_the_fermi_level": {"−1.5 to 0 eV": 0.5, "−0.3 to 0 eV": 0.25, "0 to 0.3 eV": 0.065, "0 to 1.5 eV": 0.66}, "shares_at_the_fermi_level_percent": {"Np 5f": 63, "N 2p": 19, "Np 6d": 9, "Ac 6d": 7, "Ac 5f": 1, "the rest": 2}, "states_at_the_fermi_level_per_eV_per_atom_of_its_element": {"Ac 6d": 0.052, "Ac 5f": 0.01, "Np 6d": 0.036, "Np 5f": 0.25, "N 2p": 0.037}}, "ground_state": {"method": "r²SCAN", "program": "our DFT code", "energy_above_hull_meV_per_atom": 0, "magnetic_order": "antiferromagnetic"}, "notes_on_the_results": {"notes": ["Within 1.5 eV of the Fermi level the density of states, per eV and atom and averaged over about 0.1 eV, is highest (1.45) at +1.20 eV. It stays above half of that from +0.73 to +1.43 eV. Unaveraged, it is under 0.002, as in a gap or a very light band, from about −1.43 to −1.08 eV.", "The remaining notes are on the crystal's structure and ground state.", "The ground state's bands, in r²SCAN, touch or overlap only slightly, and that functional can close a real gap.", "Spin–orbit coupling takes the ground state's density of states at the Fermi level from 0.10 to 0.13 per eV per atom."]}, "run_times": {"this_property": ["Our DFT code, r²SCAN single point with density of states (32 atoms, 90 k-points, 648-point k-mesh for the density of states, spin-polarised): 6.2 min on 16 vCPUs (Intel Xeon)."]}}